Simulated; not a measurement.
{"formula": "Bi6ZrO12", "space_group": "R-3", "property": "lattice thermal conductivity", "of": {"temperature_K": 300}, "method": {"name": "harmonic phonons by finite displacements in r²SCAN", "program": "Our DFT code for the forces and phonopy 4.13 for the interpolation, with our own scripts for the force constants and sums", "known_error": "In our tests of r²SCAN, 11 of 136 crystals with a measured structure had an imaginary mode, and in 7 crystals whose lowest mode was at 20i to 73i cm⁻¹, VASP's lay within 9 cm⁻¹ of it."}, "notes": ["The electrons are smeared by 0.15 eV, which weakens any anomaly that comes from the Fermi surface.", "The k-points can move a metal's low modes far: in our tests a denser mesh raised one by half in one metal, and made a large imaginary one real in another.", "The spectrum is that of this magnetic state, and weak moments that the real metal lacks could hide an instability.", "The vibrations are calculated without spin–orbit coupling, which can shift them with such heavy atoms.", "The remaining notes are on the crystal's structure and ground state.", "Without a U, r²SCAN can turn an insulating oxide or halide with moments into a metal.", "r²SCAN can give a metal moments that are too large, or that the real one lacks, and can choose the wrong order."], "caution": "Some of these results are doubtful; see the notes after them.", "values": {"conductivity_W_per_m_K": null}, "structure": {"cell": {"a": 10.237, "c": 9.611}, "sites": [["Bi", "18f", 0.0451, 0.2464, 0.6649], ["Zr", "3a", 0, 0, 0], ["O", "18f", 0.0395, 0.1898, 0.8827], ["O", "18f", 0.0378, 0.2056, 0.3824]], "relaxed_in": "r²SCAN", "starting_structure": "a calculated one from the Alexandria database"}, "ground_state": {"method": "r²SCAN", "program": "our DFT code", "energy_above_hull_meV_per_atom": 91, "magnetic_order": "ferromagnetic", "kind_of_order_is_decided_in_this_method": false}, "notes_on_the_results": {"notes": ["No conductivity was calculated, since the Boltzmann equation needs every phonon to be real.", "The imaginary modes weren't calculated again with more k-points, although too few can make one where the bands are steep.", "There are imaginary modes at 4 of the 4 wavevectors that were calculated. The lowest calculated mode is 209i cm⁻¹ at Γ. It has 97% of its kinetic energy on O, and moves the atoms mostly perpendicular to c. O moves furthest. So in r²SCAN the crystal would distort at 0 K, but that functional can invent such a mode in a magnetic metal. In our test it gave a stable ferromagnet (hcp Co) a mode of about 250i cm⁻¹ in two codes, where PBEsol has a real one at 266 cm⁻¹.", "The remaining notes are on the crystal's structure and ground state.", "The magnetic order is undecided, since the lowest states are too close to rank with confidence.", "The ground state's Fermi level lies about 0.3 eV below a gap of about 3.1 eV, with 2 holes between them for every 19 atoms.", "By the formula's charges, its Bi has a partly filled s shell, so in the real crystal those ions may split into two valences, and have no moments. In our tests the lowest forms of BaBiO₃, SrBiO₃ and BiO₂ had two Bi sites and no moments."]}, "run_times": {"this_property": ["Our DFT code, r²SCAN single point, 92 runs (spin-polarised): from 24 s (19 atoms, 160 k-points) to 4.9 min (38 atoms, 80 k-points) on 16 vCPUs (AMD EPYC), summing to 3.4 h.", "phonopy, phonon spectrum and thermal properties from given force constants (19 atoms): 2 s on 4 vCPUs (AMD EPYC).", "phonopy, phonon density of states from given force constants (19 atoms): 2 s on 4 vCPUs (AMD EPYC).", "Together these used 54 vCPU-hours."]}}